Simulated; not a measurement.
{"formula": "LaFe2Al8", "space_group": "Pbam", "property": "surface energy and work function", "of": {"face": "(0 1 0)", "termination": "Al, with LaAl at 1.08 Å, Al at 1.19 Å, Al at 1.76 Å, Al at 1.94 Å, Fe at 2.24 Å, Fe at 2.41 Å, Al at 2.98 Å and 3 Al at 3.63 Å beneath it as cut"}, "method": {"name": "r²SCAN on a slab", "program": "dft", "known_error": "In our r²SCAN tests on four faces of Fe and Ni, work functions were 0.25 to 1.0 eV too low, and Fe's mean surface energy matched measurement; other magnets' are untested."}, "notes": ["The slab was started in the crystal's magnetic order, and no other was tried at the face.", "The surface stress is rough: in our test on one face of a metal, it went from 0.8 to 1.9 N/m with the mesh and the thickness.", "The moments are sizes, for each element's outermost atoms, however deep those lie. Each is within a sphere whose radius is about 0.4 of its atom's shortest bond, so a change in that bond at the face changes the value by that alone.", "The cut isn't flat, but goes round some atoms.", "The cut breaks 23.5 Al–Al (2.83 to 3.13 Å), 19.6 La–Al (3.19 to 3.23 Å) and 3.9 Fe–Al (2.40 Å) bonds per nm², for the two new faces together.", "The slab is bare and stoichiometric. A learned potential (PET-OMat) chose its cut and starting positions, from which r²SCAN relaxed it. A reconstruction may have been missed, and no other thickness was tried.", "The remaining notes are on the crystal's structure and ground state.", "r²SCAN can give a metal moments that are too large, or that the real one lacks, and can choose the wrong order."], "structure": {"cell": {"a": 12.528, "b": 14.334, "c": 4.068}, "sites": [["La", "4g", 0.1599, 0.1812, 0], ["Fe", "4g", 0.0314, 0.5868, 0], ["Fe", "4g", 0.1478, 0.9014, 0], ["Al", "2a", 0, 0, 0], ["Al", "2d", 0, 0.5, 0.5], ["Al", "4g", 0.0929, 0.7451, 0], ["Al", "4g", 0.1679, 0.4532, 0], ["Al", "4h", 0.0272, 0.8678, 0.5], ["Al", "4h", 0.0479, 0.3215, 0.5], ["Al", "4h", 0.1578, 0.6199, 0.5], ["Al", "4h", 0.1676, 0.0056, 0.5], ["Al", "4h", 0.2325, 0.828, 0.5]], "relaxed_in": "r²SCAN", "starting_structure": "a calculated one from the Materials Project", "slab": {"atoms": 88, "thickness_A": 14.3, "surface_cell": {"a": 8.14, "b": 12.53, "gamma": 90.0}}}, "values": {"surface_energy_J_per_m2": 1.62, "work_function_eV": 3.81, "tensile_surface_stress_averaged_over_directions_N_per_m": 0.6, "outer_atoms_move_out_from_slab_middle_A": {"Al": -0.05}, "moment_within_spheres_of_topmost_atoms_μB": {"Fe": 1.41}, "their_moment_within_spheres_in_the_crystal_μB": {"Fe": 0.95}}, "ground_state": {"method": "r²SCAN", "program": "dft", "energy_above_hull_meV_per_atom": 0, "magnetic_order": "antiferromagnetic"}, "notes_on_the_results": {"notes": ["Another cut of this face gives 1.51 J/m²."]}, "run_times": {"this_property": ["The learned potential PET-OMat, first guess at the structure, which DFT may not use (88 atoms): 9 s on 4 vCPUs (Intel Xeon).", "The learned potential PET-OMat, screening and relaxations of candidate slabs, 5 runs: from 9 s (at most 96 atoms) to 5.9 min (at most 200 atoms, 4 faces) on 16 vCPUs (AMD EPYC), summing to 16 min.", "r²SCAN relaxation in a fixed cell, 3 runs (88 atoms, 15 k-points, spin-polarised, cell with vacuum): from 2.0 min to 3.0 min (both of those: 6 steps) on 16 vCPUs (AMD EPYC), summing to 7.4 min.", "r²SCAN relaxation in a fixed cell, 2 runs (176 atoms, 10 k-points, spin-polarised, cell with vacuum): 5.9 min (6 steps) and 8.3 min (7 steps) on 32 vCPUs (AMD EPYC).", "r²SCAN single point, 7 runs (spin-polarised): from 2.8 min (88 atoms, 175 k-points) to 14 min (176 atoms, 21 k-points, cell with vacuum) on 16 vCPUs, summing to 49 min.", "r²SCAN single point (176 atoms, 21 k-points, spin-polarised, cell with vacuum): 12 min on 32 vCPUs (AMD EPYC).", "Together these used 33 vCPU-hours.", "These runs were for 5 cuts of its faces together."]}}